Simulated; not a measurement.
{"formula": "RbSc(SeO3)2", "space_group": "P6_3mc", "property": "the gap and the moments in a hybrid functional", "method": {"name": "a hybrid functional, starting from the crystal as relaxed in r²SCAN", "program": "dft", "settings": {"hybrid": "r2SCANh"}, "run_in": "r²SCANh", "as_run": ["The DFT code calculated the crystal as relaxed in r²SCAN, with no atom moved, in r²SCANh, which has 10% exact exchange at every range, with the rest of exchange and correlation from r²SCAN."], "in_general": "Bands and any moments are made self-consistent in the hybrid from the ground state's magnetic order, with atoms held and without spin–orbit coupling. The less a crystal screens, the more exact exchange it needs. In our tests against 125 nonmagnetic solids' measured gaps, HSE06 was mostly nearer where PBE0 gave under 5 eV, which averaged 0.5 too wide. PBE0 was nearer above. Beyond 6.5 eV both fell short. The DFT code gives the levels and the moments, and our own scripts find the band edges among them."}, "notes": ["The DFT code calculated the crystal as relaxed in r²SCAN, with no atom moved, in r²SCANh, which has 10% exact exchange at every range, with the rest of exchange and correlation from r²SCAN."], "values": {"band_gap_by_r²SCANh_in_eV": 5.63}, "structure": {"cell": {"a": 5.622, "c": 12.263}, "sites": [["Rb", "2b", "1/3", "2/3", 0], ["Sc", "2b", "1/3", "2/3", 0.3092], ["Se", "2a", 0, 0, 0.3441], ["Se", "2b", "1/3", "2/3", 0.6527], ["O", "6c", 0.1559, 0.8441, 0.4084], ["O", "6c", 0.4904, 0.5096, 0.7119]], "relaxed_in": "r²SCAN", "starting_structure": "a measured one from the Crystallography Open Database"}, "notes_on_the_results": {"notes": ["Band gap (r²SCANh): 5.63 eV, direct, at Γ. The valence bands are as high at a point near k = (0.12, 0, 0), to within 0.01 eV. r²SCAN's own gap is 4.72 eV, and its least direct gap is 4.73 eV. Here k is in the reciprocal axes of the conventional cell."]}, "run_times": {"this_calculation": ["r²SCANh single point with band energies (20 atoms, 32 k-points, bands at 3 k-points): 36 s on 16 vCPUs (AMD EPYC)."]}}